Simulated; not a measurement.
{"series": "Core levels of the products of the adsorption of InMe3 on H-ended (100) faces", "what_changes": "the semiconductor", "about": "These values are gathered from the members' own records, and the series may have further members that aren't given here. A pair of members is compared in the methods that have both. The methods disagree on it if two put it in opposite orders, each by more than any stated margin, and it's otherwise too close to tell if one is within that margin. Signs are counted likewise. A percentage is null where the mean size is within the margin. Agreement between methods doesn't show that they're right.", "quantities": [{"quantity": "In 3d5/2 binding energy from the clean face's vacuum level, in eV", "methods_and_checks": ["Plane-wave PAW DFT in VASP 6.6.1, as the difference of total energies with and without a core hole, corrected on a surface for the hole's periodic images. Each functional takes the same structure, which r²SCAN+rVV10 in our DFT code relaxed, mostly from a learned potential's proposal. Each element's binding energies are tied to one measured line, so the functionals' agreement on their size shows little, and it's their changes between members that test them. The runs have a frozen core, and on our test molecules r²SCAN's 2p shifts of Al, Si, P and S were on average 6 to 7% larger than all-electron PySCF's, by up to 0.6 eV, and some metals' were off by as large a share or more. A small shift whose initial- and final-state parts nearly cancel can be off by a larger one. A member with unlike atoms of an element gives the sort that its note names. Unless the quantity names an element, that atom can be of another element from one member to the next, as the one that binds comes first. Outside metals each face has its own zero, its vacuum level, so a change of binding energy between faces includes that of their potentials, and spectra wouldn't show it as it stands. Members can differ in their site and coverage, and their own records have the known errors."], "members": [{"member": "Si(100)-(2×1), with one H on each dimer atom", "note": "3d5/2 of In in CH3In, bonded to C, and to 2 Si of the surface; its sort is unchecked against measurements", "r²SCAN": 449.13, "HSE06": 449.14, "PBEsol": 449.04}, {"member": "Si₀.₅Ge₀.₅(100)-(2×1), with one H on each dimer atom", "note": "3d5/2 of In in CH3In, bonded to C, and to 2 Ge of the surface; its sort is unchecked against measurements", "r²SCAN": 449.35, "HSE06": 449.32, "PBEsol": 449.2}, {"member": "Ge(100)-(2×1), with one H on each dimer atom", "note": "3d5/2 of In in C2H6In, bonded to 2 C, and to Ge of the surface; its sort is unchecked against measurements", "r²SCAN": 449.3, "HSE06": 449.29, "PBEsol": 449.22}], "agreement": {"margin": 0.1, "all methods": {"on_each_member's_sign": {"agree": 3, "disagree": 0}, "on_each_pair's_order": {"agree": 2, "disagree": 0, "too_close_to_tell": 1}}, "HSE06 against r²SCAN": {"on_each_member's_sign": {"agree": 3, "disagree": 0}, "on_each_pair's_order": {"agree": 2, "disagree": 0, "too_close_to_tell": 1}, "mean_difference": -0.01, "mean_absolute_difference_as_percent_of_the_mean_size": 0.0, "mean_absolute_difference_in_changes_between_members_as_percent_of_their_mean_size": 18.2}, "PBEsol against r²SCAN": {"on_each_member's_sign": {"agree": 3, "disagree": 0}, "on_each_pair's_order": {"agree": 2, "disagree": 0, "too_close_to_tell": 1}, "mean_difference": -0.107, "mean_absolute_difference_as_percent_of_the_mean_size": 0.0, "mean_absolute_difference_in_changes_between_members_as_percent_of_their_mean_size": 31.8}}}, {"quantity": "shift from free InMe3's In bonded to 3 C, in eV", "methods_and_checks": ["Plane-wave PAW DFT in VASP 6.6.1, as the difference of total energies with and without a core hole, corrected on a surface for the hole's periodic images. Each functional takes the same structure, which r²SCAN+rVV10 in our DFT code relaxed, mostly from a learned potential's proposal. Each element's binding energies are tied to one measured line, so the functionals' agreement on their size shows little, and it's their changes between members that test them. The runs have a frozen core, and on our test molecules r²SCAN's 2p shifts of Al, Si, P and S were on average 6 to 7% larger than all-electron PySCF's, by up to 0.6 eV, and some metals' were off by as large a share or more. A small shift whose initial- and final-state parts nearly cancel can be off by a larger one. A member with unlike atoms of an element gives the sort that its note names. Unless the quantity names an element, that atom can be of another element from one member to the next, as the one that binds comes first. Outside metals each face has its own zero, its vacuum level, so a change of binding energy between faces includes that of their potentials, and spectra wouldn't show it as it stands. Members can differ in their site and coverage, and their own records have the known errors."], "members": [{"member": "Si(100)-(2×1), with one H on each dimer atom", "note": "3d5/2 of In in CH3In, bonded to C, and to 2 Si of the surface; counted from free InMe3's In bonded to 3 C; its sort is unchecked against measurements", "r²SCAN": -1.36, "HSE06": -1.35, "PBEsol": -1.47}, {"member": "Si₀.₅Ge₀.₅(100)-(2×1), with one H on each dimer atom", "note": "3d5/2 of In in CH3In, bonded to C, and to 2 Ge of the surface; counted from free InMe3's In bonded to 3 C; its sort is unchecked against measurements", "r²SCAN": -1.15, "HSE06": -1.17, "PBEsol": -1.3}, {"member": "Ge(100)-(2×1), with one H on each dimer atom", "note": "3d5/2 of In in C2H6In, bonded to 2 C, and to Ge of the surface; counted from free InMe3's In bonded to 3 C; its sort is unchecked against measurements", "r²SCAN": -1.19, "HSE06": -1.2, "PBEsol": -1.29}], "agreement": {"margin": 0.1, "all methods": {"on_each_member's_sign": {"agree": 3, "disagree": 0}, "on_each_pair's_order": {"agree": 2, "disagree": 0, "too_close_to_tell": 1}}, "HSE06 against r²SCAN": {"on_each_member's_sign": {"agree": 3, "disagree": 0}, "on_each_pair's_order": {"agree": 2, "disagree": 0, "too_close_to_tell": 1}, "mean_difference": -0.00667, "mean_absolute_difference_as_percent_of_the_mean_size": 1.1, "mean_absolute_difference_in_changes_between_members_as_percent_of_their_mean_size": 14.3}, "PBEsol against r²SCAN": {"on_each_member's_sign": {"agree": 3, "disagree": 0}, "on_each_pair's_order": {"agree": 2, "disagree": 0, "too_close_to_tell": 1}, "mean_difference": -0.12, "mean_absolute_difference_as_percent_of_the_mean_size": 9.7, "mean_absolute_difference_in_changes_between_members_as_percent_of_their_mean_size": 23.8}}}, {"quantity": "C 1s binding energy from the clean face's vacuum level, in eV", "methods_and_checks": ["Plane-wave PAW DFT in VASP 6.6.1, as the difference of total energies with and without a core hole, corrected on a surface for the hole's periodic images. Each functional takes the same structure, which r²SCAN+rVV10 in our DFT code relaxed, mostly from a learned potential's proposal. Each element's binding energies are tied to one measured line, so the functionals' agreement on their size shows little, and it's their changes between members that test them. The runs have a frozen core, and on our test molecules r²SCAN's 2p shifts of Al, Si, P and S were on average 6 to 7% larger than all-electron PySCF's, by up to 0.6 eV, and some metals' were off by as large a share or more. A small shift whose initial- and final-state parts nearly cancel can be off by a larger one. A member with unlike atoms of an element gives the sort that its note names. Unless the quantity names an element, that atom can be of another element from one member to the next, as the one that binds comes first. Outside metals each face has its own zero, its vacuum level, so a change of binding energy between faces includes that of their potentials, and spectra wouldn't show it as it stands. Members can differ in their site and coverage, and their own records have the known errors."], "members": [{"member": "Si(100)-(2×1), with one H on each dimer atom", "note": "1s of C in CH3, bonded to 3 H, and to Si of the surface; its sort is unchecked against measurements", "r²SCAN": 288.92, "HSE06": 288.94, "PBEsol": 288.91}, {"member": "Si₀.₅Ge₀.₅(100)-(2×1), with one H on each dimer atom", "note": "1s of C in CH3, bonded to 3 H, and to Si of the surface; its sort is unchecked against measurements", "r²SCAN": 289.05, "HSE06": 289.04, "PBEsol": 289.01}, {"member": "Ge(100)-(2×1), with one H on each dimer atom", "note": "1s of C in CH3, bonded to 3 H, and to Ge of the surface; its sort is unchecked against measurements", "r²SCAN": 289.09, "HSE06": 289.1, "PBEsol": 289.06}], "agreement": {"margin": 0.1, "all methods": {"on_each_member's_sign": {"agree": 3, "disagree": 0}, "on_each_pair's_order": {"agree": 1, "disagree": 0, "too_close_to_tell": 2}}, "HSE06 against r²SCAN": {"on_each_member's_sign": {"agree": 3, "disagree": 0}, "on_each_pair's_order": {"agree": 1, "disagree": 0, "too_close_to_tell": 2}, "mean_difference": 0.00667, "mean_absolute_difference_as_percent_of_the_mean_size": 0.0, "mean_absolute_difference_in_changes_between_members_as_percent_of_their_mean_size": 17.6}, "PBEsol against r²SCAN": {"on_each_member's_sign": {"agree": 3, "disagree": 0}, "on_each_pair's_order": {"agree": 1, "disagree": 0, "too_close_to_tell": 2}, "mean_difference": -0.0267, "mean_absolute_difference_as_percent_of_the_mean_size": 0.0, "mean_absolute_difference_in_changes_between_members_as_percent_of_their_mean_size": 17.6}}}, {"quantity": "shift from free InMe3's C bonded to 3 H and In, in eV", "methods_and_checks": ["Plane-wave PAW DFT in VASP 6.6.1, as the difference of total energies with and without a core hole, corrected on a surface for the hole's periodic images. Each functional takes the same structure, which r²SCAN+rVV10 in our DFT code relaxed, mostly from a learned potential's proposal. Each element's binding energies are tied to one measured line, so the functionals' agreement on their size shows little, and it's their changes between members that test them. The runs have a frozen core, and on our test molecules r²SCAN's 2p shifts of Al, Si, P and S were on average 6 to 7% larger than all-electron PySCF's, by up to 0.6 eV, and some metals' were off by as large a share or more. A small shift whose initial- and final-state parts nearly cancel can be off by a larger one. A member with unlike atoms of an element gives the sort that its note names. Unless the quantity names an element, that atom can be of another element from one member to the next, as the one that binds comes first. Outside metals each face has its own zero, its vacuum level, so a change of binding energy between faces includes that of their potentials, and spectra wouldn't show it as it stands. Members can differ in their site and coverage, and their own records have the known errors."], "members": [{"member": "Si(100)-(2×1), with one H on each dimer atom", "note": "1s of C in CH3, bonded to 3 H, and to Si of the surface; counted from free InMe3's C bonded to 3 H and In; its sort is unchecked against measurements", "r²SCAN": -0.43, "HSE06": -0.45, "PBEsol": -0.57}, {"member": "Si₀.₅Ge₀.₅(100)-(2×1), with one H on each dimer atom", "note": "1s of C in CH3, bonded to 3 H, and to Si of the surface; counted from free InMe3's C bonded to 3 H and In; its sort is unchecked against measurements", "r²SCAN": -0.3, "HSE06": -0.35, "PBEsol": -0.46}, {"member": "Ge(100)-(2×1), with one H on each dimer atom", "note": "1s of C in CH3, bonded to 3 H, and to Ge of the surface; counted from free InMe3's C bonded to 3 H and In; its sort is unchecked against measurements", "r²SCAN": -0.26, "HSE06": -0.28, "PBEsol": -0.41}], "agreement": {"margin": 0.1, "all methods": {"on_each_member's_sign": {"agree": 3, "disagree": 0}, "on_each_pair's_order": {"agree": 1, "disagree": 0, "too_close_to_tell": 2}}, "HSE06 against r²SCAN": {"on_each_member's_sign": {"agree": 3, "disagree": 0}, "on_each_pair's_order": {"agree": 1, "disagree": 0, "too_close_to_tell": 2}, "mean_difference": -0.03, "mean_absolute_difference_as_percent_of_the_mean_size": 9.1, "mean_absolute_difference_in_changes_between_members_as_percent_of_their_mean_size": 17.6}, "PBEsol against r²SCAN": {"on_each_member's_sign": {"agree": 3, "disagree": 0}, "on_each_pair's_order": {"agree": 2, "disagree": 0, "too_close_to_tell": 1}, "mean_difference": -0.15, "mean_absolute_difference_as_percent_of_the_mean_size": 45.5, "mean_absolute_difference_in_changes_between_members_as_percent_of_their_mean_size": 11.8}}}, {"quantity": "shift from the substrate's own line, of a surface atom that the species has changed, in eV", "methods_and_checks": ["Plane-wave PAW DFT in VASP 6.6.1, as the difference of total energies with and without a core hole, corrected on a surface for the hole's periodic images. Each functional takes the same structure, which r²SCAN+rVV10 in our DFT code relaxed, mostly from a learned potential's proposal. Each element's binding energies are tied to one measured line, so the functionals' agreement on their size shows little, and it's their changes between members that test them. The runs have a frozen core, and on our test molecules r²SCAN's 2p shifts of Al, Si, P and S were on average 6 to 7% larger than all-electron PySCF's, by up to 0.6 eV, and some metals' were off by as large a share or more. A small shift whose initial- and final-state parts nearly cancel can be off by a larger one. A member with unlike atoms of an element gives the sort that its note names. Unless the quantity names an element, that atom can be of another element from one member to the next, as the one that binds comes first. Outside metals each face has its own zero, its vacuum level, so a change of binding energy between faces includes that of their potentials, and spectra wouldn't show it as it stands. Members can differ in their site and coverage, and their own records have the known errors."], "members": [{"member": "Si(100)-(2×1), with one H on each dimer atom", "note": "2p3/2 of surface Si bonded to H and Si, and to 2 C of the species; its sort is unchecked against measurements", "r²SCAN": 1.0, "HSE06": 0.96, "PBEsol": 0.84}, {"member": "Si₀.₅Ge₀.₅(100)-(2×1), with one H on each dimer atom", "note": "2p3/2 of surface Si bonded to H, Ge and Si, and to C of the species; its sort is unchecked against measurements", "r²SCAN": 0.33, "HSE06": 0.31, "PBEsol": 0.23}, {"member": "Ge(100)-(2×1), with one H on each dimer atom", "note": "3d5/2 of surface Ge bonded to H and 2 Ge, and to C of the species; its sort is unchecked against measurements", "r²SCAN": 0.44, "HSE06": 0.43, "PBEsol": 0.37}], "agreement": {"margin": 0.1, "all methods": {"on_each_member's_sign": {"agree": 3, "disagree": 0}, "on_each_pair's_order": {"agree": 3, "disagree": 0}}, "HSE06 against r²SCAN": {"on_each_member's_sign": {"agree": 3, "disagree": 0}, "on_each_pair's_order": {"agree": 3, "disagree": 0}, "mean_difference": -0.0233, "mean_absolute_difference_as_percent_of_the_mean_size": 4.0, "mean_absolute_difference_in_changes_between_members_as_percent_of_their_mean_size": 4.5}, "PBEsol against r²SCAN": {"on_each_member's_sign": {"agree": 3, "disagree": 0}, "on_each_pair's_order": {"agree": 3, "disagree": 0}, "mean_difference": -0.11, "mean_absolute_difference_as_percent_of_the_mean_size": 18.6, "mean_absolute_difference_in_changes_between_members_as_percent_of_their_mean_size": 13.4}}}]}